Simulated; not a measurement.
{"formula": "Cu2HfTe2Se", "space_group": "C2/m", "property": "spin–orbit splittings at the band edges", "method": {"name": "r²SCAN with spin–orbit coupling", "program": "dft", "known_error": "In our tests on 11 semiconductors with no atom heavier than tellurium, r²SCAN's split-off energies were typically 5% under the measured ones (in Carrier and Wei, arXiv:cond-mat/0403409), while its gaps are usually too narrow, and its spin splittings have had only one test against measurement (Sakano et al., arXiv:1205.3005)."}, "notes": ["The bands, and so the gap, were made self-consistent with spin–orbit coupling, with no atom moved.", "The crystal has an inversion, which with time reversal keeps every level twofold, so no band's spins are split.", "Coordinates of k are in the reciprocal axes of the conventional cell.", "The remaining notes are on the crystal's structure and ground state.", "r²SCAN puts Cu's and Ag's filled d levels too high, so such a compound's gap is typically 0.6 to 1.1 eV too narrow, and can close."], "structure": {"cell": {"a": 19.885, "b": 4.021, "c": 7.238, "beta": 98.39}, "sites": [["Cu", "4i", 0.0451, 0, 0.1569], ["Cu", "4i", 0.287, 0, 0.5761], ["Hf", "4i", 0.3579, 0, 0.9488], ["Te", "4i", 0.2498, 0, 0.2166], ["Te", "4i", 0.419, 0, 0.6294], ["Se", "4i", 0.083, 0, 0.854]], "relaxed_in": "r²SCAN", "starting_structure": "a calculated one from the Open Quantum Materials Database"}, "values": {"r²SCAN_gap_without_the_coupling_eV": 0.48, "r²SCAN_gap_with_the_coupling_eV": 0.39, "valence_top_at": "Γ", "conduction_bottom_at": "zone-boundary point k = (0, 0, 0.5)", "valence_spin_splitting_meV": 0, "valence_spin_splitting_coefficient_α_eV_Å": 0, "conduction_spin_splitting_meV": 0, "conduction_spin_splitting_coefficient_α_eV_Å": 0}, "ground_state": {"method": "r²SCAN", "program": "dft", "energy_above_hull_meV_per_atom": 14, "magnetic_order": "none"}, "notes_on_the_results": {"notes": ["Without the coupling, neither edge is a threefold level that lies clear of the other bands, so no split-off energy is given."]}, "run_times": {"this_property": ["r²SCAN+SOC single point with band energies (12 atoms, 60 k-points, with a search for the band edges over many further k-points): 25 s on 16 vCPUs (AMD EPYC)."]}}